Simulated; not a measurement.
{"formula": "Ni2AgSi4", "space_group": "R-3m", "property": "electric field gradients and quadrupole couplings", "method": {"name": "r²SCAN", "program": "our DFT code", "known_error": "In our tests on 74 crystals, 83 quadrupole couplings of various elements lay typically 10% from the measured ones, and within 25% four times in five, though small ones can be far off."}, "notes": ["The gradients are for atoms at rest. Vzz is the tensor's principal value of largest size. A coupling is the size of eQVzz/h, for the isotope's tabulated quadrupole moment Q (Stone, IAEA, INDC(NDS)-0833, 2021). A site's number counts its element's sites in the structure's order.", "The gradient at Ni is less sure than the known error says. In our repeats of gradients over 0.3 × 10²¹ V/m² that passed our other checks, our DFT code's and VASP's sizes differed by over a quarter at 17 of 48 sites of Ni and 12 of 44 of Ir, against 4% of all others."], "caution": "Some of these results are doubtful; see the notes after them.", "values": {"sites": {"Ni": {"Vzz_1e21_V_per_m2": 2.04, "asymmetry": 0.0, "Vzz_axis": "along c (towards a neighbouring Si)", "isotope": "61Ni", "quadrupole_coupling_size_MHz": 7.99, "highest_NQR_line_MHz": 4.0}, "Ag": {"Vzz_1e21_V_per_m2": -10.8, "asymmetry": 0.0}, "Si1": {"Vzz_1e21_V_per_m2": 0.78, "asymmetry": 0.0}, "Si2": {"Vzz_1e21_V_per_m2": 3.36, "asymmetry": 0.0}}}, "structure": {"cell": {"a": 3.748, "c": 24.503}, "sites": [["Ni", "6c", 0, 0, 0.1048], ["Ag", "3a", 0, 0, 0], ["Si", "6c", 0, 0, 0.1985], ["Si", "6c", 0, 0, 0.4036]], "relaxed_in": "r²SCAN", "starting_structure": "a calculated one from the Alexandria database"}, "ground_state": {"method": "r²SCAN", "program": "our DFT code", "energy_above_hull_meV_per_atom": 57, "magnetic_order": "none"}, "notes_on_the_results": {"notes": ["By Löwdin's projections, Ni's d orbitals hold 8.87 electrons, and dxy + dx²−y² − (dxz + dyz)/2 − dz² is −0.01, with z along the axis of Vzz. These counts move charge from anions to cations, so they compare only between sites with like neighbours, and to about 0.03 electron. A positive imbalance makes Vzz more positive, but uneven p orbitals, which aren't counted, often outweigh it.", "At Ag, Si1 and Si2, a coarser mesh of k-points may change the gradient by up to a quarter, or by 0.04 × 10²¹ V/m² where it is small."]}, "run_times": {"this_property": ["Our DFT code, r²SCAN single point with electric field gradients, 2 runs (7 atoms): 10 s (2,646 k-points) and 15 s (4,624 k-points) on 16 vCPUs (AMD EPYC).", "Our DFT code, r²SCAN single point (7 atoms, 968 k-points): 17 s on 4 vCPUs (AMD EPYC).", "Together these used 7.8 vCPU-minutes."]}}